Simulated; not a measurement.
{"formula": "AgPbAsO4", "space_group": "P-1", "property": "spin–orbit splittings at the band edges", "method": {"name": "r²SCAN with spin–orbit coupling", "program": "dft", "known_error": "In our tests on 11 semiconductors with no atom heavier than tellurium, r²SCAN's split-off energies were typically 5% under the measured ones (in Carrier and Wei, arXiv:cond-mat/0403409), while its gaps are usually too narrow, and its spin splittings have had only one test against measurement (Sakano et al., arXiv:1205.3005)."}, "notes": ["The bands, and so the gap, were made self-consistent with spin–orbit coupling, with no atom moved.", "The crystal has an inversion, which with time reversal keeps every level twofold, so no band's spins are split.", "Coordinates of k are in the reciprocal axes of the conventional cell.", "The remaining notes are on the crystal's structure and ground state.", "r²SCAN puts Cu's and Ag's filled d levels too high, so such a compound's gap is typically 0.8 to 1.5 eV too narrow, and can close.", "With spin–orbit coupling a gap in r²SCAN is usually too narrow, so it needn't be nearer the real one than the gap without."], "structure": {"cell": {"a": 4.852, "b": 5.839, "c": 7.992, "alpha": 92.18, "beta": 106.69, "gamma": 95.38}, "sites": [["Ag", "2i", 0.1699, 0.3021, 0.4948], ["Pb", "2i", 0.0922, 0.7646, 0.1734], ["As", "2i", 0.4123, 0.7304, 0.8113], ["O", "2i", 0.2165, 0.602, 0.9341], ["O", "2i", 0.211, 0.9082, 0.6746], ["O", "2i", 0.2822, 0.1145, 0.062], ["O", "2i", 0.4937, 0.4797, 0.309]], "relaxed_in": "r²SCAN", "starting_structure": "a calculated one from the Open Quantum Materials Database"}, "values": {"r²SCAN_gap_without_the_coupling_eV": 2.42, "r²SCAN_gap_with_the_coupling_eV": 2.32, "valence_top_at": "near k = (−0.56, 0.46, 0.29)", "conduction_bottom_at": "zone-boundary point k = (0.5, 0, −0.5)", "valence_spin_splitting_meV": 0, "valence_spin_splitting_coefficient_α_eV_Å": 0, "conduction_spin_splitting_meV": 0, "conduction_spin_splitting_coefficient_α_eV_Å": 0}, "ground_state": {"method": "r²SCAN", "program": "dft", "energy_above_hull_meV_per_atom": 0, "magnetic_order": "none"}, "notes_on_the_results": {"notes": ["Without the coupling, neither edge is a threefold level that lies clear of the other bands, so no split-off energy is given."]}, "run_times": {"this_property": ["r²SCAN+SOC single point with band energies (14 atoms, 60 k-points, with a search for the band edges over many further k-points): 11 s on 16 vCPUs (AMD EPYC)."]}}